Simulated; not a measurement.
{"material": "amorphous SiO₂/largely crystalline HfO₂ with an oxide layer of 75% C and 25% Lu", "family": "dipole layers between amorphous silica and largely crystalline hafnia", "design": {"dopant": "Lu", "codopant": "C", "share": 75}, "added_cations_1e14_per_cm2": {"C": 5.44, "Lu": 1.81}, "method": "Learned potentials made this structure. NEP89 quenched the two films, and PET-MAD relaxed them, and then, with every mass set to 25 u, melted the middle of the stack at 5000 K, held it at 3200 K for 4.5 ps, cooled it to 1400 K in 9 ps and then to 100 K, and relaxed it. r²SCAN at 500 eV (PAW, Γ point, dipole correction) then relaxed it for up to 12 steps, towards 0.12 eV/Å. Atoms tagged 0 stayed where the potentials put them, and those tagged 2 moved as one body. The undoped stacks' and crystalline oxides' values were calculated beforehand in the DFT code, with the same PAW files. A threshold shift is the vacuum step of a blank, which is the same stack with a layer of HfO₂, less this stack's. In trials with C alone, no chain of bonds joined the silica to the hafnia in 12 of 16 cells. The shift of such a cell is that of two separate faces with the oxide between them, and not of a bonded gate stack. About half of the carbon was free CO₂.", "check_against_measurements": "This method missed its check: for six elements, differences between mean shifts were 0.32 V off, where 0.25 was allowed and predicting no change gives 0.44. That supports a large change's direction, and not its size. The other quantities are unchecked. No measured shift was compared for C. No measured shift was compared for Lu.", "limits": "There is no silicon channel, gate metal or fixed charge, and the layer was put at the interface by hand. The potentials have no explicit long-range electrostatics. PET-MAD's energies favour large dipoles more than r²SCAN's do, so it probably exaggerates differences between layers. The slab's free faces can set its gap. The melt's height is fixed by an assumed volume for each oxide, which the added thickness mostly repeats.", "note": "This is one small glass. Its step scatters from glass to glass by 0.6 to 1.2 V, depending on the layer, so only the mean of many is a prediction. A state's shares are as the DFT code divides it among the atoms, and another division would give other shares.", "zero_of_the_shifts": "The blank only adds HfO₂ to HfO₂, which should shift nothing, yet its vacuum step lies 0.26 ± 0.05 V from that of the stack with no layer, for an unknown cause. So the zero of these shifts is unsure by about that much, and those from the blank were mostly more negative than the measured ones.", "threshold_shift_of_all_cells_V": {"mean": -0.466, "standard_error": 0.112, "cells": 119, "mean_from_the_stack_with_no_layer": -0.196}, "r2SCAN": {"vacuum_step_hafnia_less_silica_eV": -1.452, "slab_gap_eV": 3.925, "highest_filled_state_shares": {"O": 0.9, "Si": 0.03, "Hf": 0.0, "Lu": 0.07, "C": 0.0}, "lowest_empty_state_shares": {"O": 0.51, "Si": 0.0, "Hf": 0.46, "Lu": 0.01, "C": 0.03}, "threshold_shift_V": 0.398, "largest_force_left_eV_per_angstrom": 1.424, "dopants": {"C": {"effective_coordination_number": 2.3, "oxygen_bond_angstrom": 1.203, "share_of_its_oxygens_on_Si": 0.0, "share_of_its_oxygens_on_Hf": 0.29}, "Lu": {"effective_coordination_number": 5.43, "oxygen_bond_angstrom": 2.17, "share_of_its_oxygens_on_Si": 0.17, "share_of_its_oxygens_on_Hf": 0.5}}, "Si_O_Si_bridges": 47, "oxygens_on_one_Si": 2, "O_O_bonds": 0}, "structure_from_the_learned_potentials": {"cell_angstrom": [10.5, 10.5, 30.0], "elements": "O Si O O O Si Si Si Si O O Si O O Si O O Si O O O Si O O O O O Si Si Si O O O O O Si O Si O Si O O O Si Si O O O Si Si O O Si O Si O O O O O O Si O O Si O O O O O O Si Hf O O Hf O Hf O Hf O O Hf O Hf O O O O O Hf Hf Hf O O Hf O O O Hf O Hf O Hf O O O O Hf Hf Hf Hf O Hf O O O Hf O O O O O Hf O Hf O O O O Hf O O O O Hf O O O O O Hf O O Lu C O O O O O O O C C O O O O C O C O O O Lu C", "tags": "00010110100001111010110111100011010001011100000110011110100001100101011122221121112222111111222122112222111122111222211221212211111221112122221111111111111111111111111", "positions_angstrom": [[9.705, 2.914, 5.251], [5.353, 4.503, 6.662], [2.316, 9.972, 5.776], [6.864, 3.368, 10.395], [0.91, 6.389, 7.592], [9.165, 5.917, 11.699], [5.464, 10.127, 11.684], [0.956, 6.766, 5.992], [1.595, 6.683, 11.723], [6.154, 0.969, 7.857], [7.594, 1.298, 5.689], [10.492, 2.656, 8.401], [0.578, 3.699, 7.306], [7.808, 8.475, 10.244], [4.556, 2.141, 11.228], [1.59, 7.12, 10.121], [2.058, 0.093, 10.391], [9.18, 1.547, 6.028], [5.358, 10.01, 10.031], [6.654, 5.392, 6.282], [1.743, 2.947, 10.953], [1.919, 1.383, 11.439], [1.204, 1.643, 8.779], [0.576, 1.031, 12.282], [8.291, 7.105, 12.439], [5.759, 1.269, 11.858], [8.683, 4.381, 11.91], [7.882, 5.614, 7.288], [3.874, 9.891, 6.312], [2.011, 6.292, 8.777], [0.172, 6.042, 12.152], [6.427, 6.125, 10.002], [5.508, 2.968, 6.145], [2.593, 5.399, 11.852], [10.183, 0.298, 5.678], [0.75, 9.684, 6.241], [4.953, 0.424, 5.61], [7.759, 7.026, 9.558], [9.308, 1.839, 7.626], [2.748, 4.211, 10.786], [10.008, 0.055, 10.011], [4.313, 3.756, 11.118], [0.666, 5.363, 5.169], [6.073, 1.426, 6.292], [3.725, 6.947, 6.475], [9.153, 5.271, 6.443], [5.13, 4.514, 8.283], [2.379, 4.791, 9.311], [8.474, 3.162, 10.831], [10.303, 4.247, 5.985], [4.221, 5.457, 6.017], [9.682, 3.22, 9.713], [0.92, 0.109, 9.208], [9.216, 9.643, 12.281], [6.344, 4.585, 9.408], [3.804, 10.355, 7.876], [8.619, 1.709, 11.552], [2.442, 7.147, 5.539], [4.506, 8.368, 6.238], [0.769, 9.697, 7.874], [0.193, 8.203, 5.775], [8.03, 8.615, 11.862], [6.703, 9.328, 12.371], [7.91, 7.113, 7.938], [4.909, 0.551, 8.826], [1.992, 7.779, 12.766], [7.689, 4.542, 8.509], [4.324, 1.812, 9.637], [3.37, 6.848, 8.071], [4.248, 9.584, 12.535], [9.073, 6.245, 10.112], [9.713, 0.501, 11.553], [0.883, 6.562, 24.392], [0.875, 2.56, 22.824], [0.883, 5.085, 23.008], [4.381, 1.308, 24.405], [2.614, 2.504, 19.114], [2.423, 10.332, 19.55], [2.633, 5.411, 24.824], [0.927, 2.428, 20.616], [4.64, 3.688, 19.246], [9.659, 1.279, 21.001], [6.131, 3.971, 23.298], [6.133, 0.159, 24.831], [0.88, 1.304, 24.404], [7.879, 10.338, 23.01], [4.513, 0.57, 19.744], [2.58, 3.809, 21.147], [2.495, 8.866, 20.969], [1.315, 5.996, 19.582], [6.13, 4.947, 19.594], [4.085, 2.363, 20.69], [7.882, 6.56, 24.395], [4.378, 7.808, 22.817], [0.881, 10.34, 23.003], [5.389, 7.239, 17.039], [2.63, 2.601, 24.779], [7.876, 2.561, 22.819], [2.7, 0.129, 17.46], [9.555, 10.265, 19.646], [6.134, 7.851, 24.772], [7.881, 1.309, 24.403], [4.382, 10.336, 23.016], [2.631, 3.969, 23.303], [9.723, 3.828, 21.121], [5.423, 8.967, 17.906], [3.334, 2.363, 15.444], [7.646, 1.03, 19.428], [6.131, 9.223, 23.3], [9.63, 9.225, 23.289], [6.219, 10.05, 19.34], [9.813, 5.041, 19.361], [9.484, 6.582, 20.596], [4.382, 6.556, 24.4], [2.625, 7.854, 24.77], [9.624, 2.605, 24.781], [7.877, 7.811, 22.81], [0.848, 7.688, 20.656], [7.25, 6.517, 18.568], [9.632, 5.416, 24.822], [4.381, 5.084, 23.009], [8.404, 9.492, 15.804], [9.632, 7.856, 24.76], [2.859, 4.696, 18.869], [4.378, 2.557, 22.819], [2.63, 9.222, 23.295], [7.361, 6.664, 16.393], [0.676, 0.935, 19.059], [7.941, 4.042, 19.262], [0.691, 8.992, 19.15], [7.748, 7.659, 20.744], [9.633, 0.161, 24.82], [6.132, 5.409, 24.823], [9.634, 9.012, 21.204], [6.314, 9.149, 21.09], [8.062, 2.558, 20.722], [2.627, 0.159, 24.823], [6.362, 6.252, 20.969], [7.881, 5.088, 23.007], [0.884, 7.81, 22.806], [6.128, 2.602, 24.774], [9.63, 3.973, 23.304], [6.156, 3.347, 21.116], [8.044, 8.968, 19.127], [1.512, 2.332, 17.309], [3.952, 3.314, 15.178], [0.379, 5.703, 15.017], [7.896, 3.956, 15.029], [1.013, 0.569, 16.088], [4.546, 5.986, 18.403], [4.524, 7.372, 15.39], [8.922, 1.087, 14.959], [3.333, 1.561, 12.183], [8.675, 0.031, 15.364], [0.298, 4.599, 15.308], [6.568, 2.406, 16.129], [2.401, 1.081, 21.134], [2.37, 4.311, 17.113], [2.402, 9.41, 15.614], [7.974, 6.386, 17.459], [9.16, 5.96, 17.545], [7.24, 3.17, 15.563], [0.195, 3.468, 15.596], [4.589, 4.229, 14.888], [0.36, 3.489, 18.822], [3.401, 8.496, 14.009], [2.01, 10.335, 16.357]]}, "structure_after_r2SCAN": {"cell_angstrom": [10.5, 10.5, 30.0], "elements": "O Si O O O Si Si Si Si O O Si O O Si O O Si O O O Si O O O O O Si Si Si O O O O O Si O Si O Si O O O Si Si O O O Si Si O O Si O Si O O O O O O Si O O Si O O O O O O Si Hf O O Hf O Hf O Hf O O Hf O Hf O O O O O Hf Hf Hf O O Hf O O O Hf O Hf O Hf O O O O Hf Hf Hf Hf O Hf O O O Hf O O O O O Hf O Hf O O O O Hf O O O O Hf O O O O O Hf O O Lu C O O O O O O O C C O O O O C O C O O O Lu C", "tags": "00010110100001111010110111100011010001011100000110011110100001100101011122221121112222111111222122112222111122111222211221212211111221112122221111111111111111111111111", "positions_angstrom": [[9.705, 2.914, 5.251], [5.353, 4.503, 6.662], [2.316, 9.972, 5.776], [6.853, 3.373, 10.392], [0.91, 6.389, 7.592], [9.156, 5.915, 11.712], [5.483, 10.118, 11.615], [0.956, 6.766, 5.992], [1.559, 6.734, 11.704], [6.154, 0.969, 7.857], [7.594, 1.298, 5.689], [10.492, 2.656, 8.401], [0.578, 3.699, 7.306], [7.792, 8.461, 10.263], [4.487, 2.112, 11.259], [1.539, 7.123, 10.098], [2.022, 0.11, 10.405], [9.18, 1.547, 6.028], [5.459, 10.016, 9.971], [6.654, 5.392, 6.282], [1.698, 2.985, 10.993], [1.856, 1.414, 11.435], [1.204, 1.643, 8.779], [0.522, 1.015, 12.271], [8.268, 7.09, 12.46], [5.71, 1.26, 11.866], [8.678, 4.376, 11.907], [7.882, 5.614, 7.288], [3.874, 9.891, 6.312], [2.011, 6.292, 8.777], [0.161, 6.053, 12.203], [6.428, 6.118, 10.001], [5.508, 2.968, 6.145], [2.581, 5.463, 11.866], [10.183, 0.298, 5.678], [0.75, 9.684, 6.241], [4.953, 0.424, 5.61], [7.758, 7.023, 9.558], [9.308, 1.839, 7.626], [2.719, 4.242, 10.824], [9.985, 0.055, 9.987], [4.257, 3.73, 11.182], [0.666, 5.363, 5.169], [6.073, 1.426, 6.292], [3.725, 6.947, 6.475], [9.153, 5.271, 6.443], [5.13, 4.514, 8.283], [2.382, 4.801, 9.336], [8.462, 3.163, 10.823], [10.303, 4.247, 5.985], [4.221, 5.457, 6.017], [9.683, 3.222, 9.714], [0.907, 0.108, 9.202], [9.191, 9.631, 12.265], [6.345, 4.585, 9.401], [3.804, 10.355, 7.876], [8.582, 1.695, 11.516], [2.442, 7.147, 5.539], [4.506, 8.368, 6.238], [0.769, 9.697, 7.874], [0.193, 8.203, 5.775], [7.997, 8.597, 11.879], [6.674, 9.328, 12.382], [7.91, 7.113, 7.938], [4.909, 0.551, 8.826], [1.87, 7.929, 12.66], [7.689, 4.542, 8.509], [4.28, 1.779, 9.666], [3.37, 6.848, 8.071], [4.173, 9.575, 12.281], [9.074, 6.252, 10.128], [9.665, 0.485, 11.523], [0.94, 8.06, 23.899], [0.932, 4.057, 22.33], [0.94, 6.583, 22.515], [4.438, 2.806, 23.911], [2.712, 3.787, 18.609], [2.467, 11.865, 19.025], [2.69, 6.909, 24.331], [0.984, 3.891, 20.145], [4.685, 5.114, 18.758], [9.709, 2.762, 20.534], [6.188, 5.469, 22.805], [6.19, 1.657, 24.337], [0.937, 2.802, 23.91], [7.936, 11.836, 22.516], [4.561, 2.013, 19.286], [2.635, 5.265, 20.612], [2.546, 10.39, 20.455], [1.38, 7.532, 19.084], [6.154, 6.42, 19.171], [4.15, 3.796, 20.206], [7.939, 8.058, 23.901], [4.435, 9.306, 22.323], [0.938, 11.838, 22.509], [5.364, 8.619, 16.693], [2.687, 4.099, 24.285], [7.934, 4.059, 22.325], [2.59, 1.542, 16.872], [9.581, 11.761, 19.153], [6.191, 9.348, 24.278], [7.938, 2.807, 23.909], [4.439, 11.834, 22.522], [2.688, 5.467, 22.809], [9.789, 5.311, 20.623], [5.407, 10.385, 17.474], [2.91, 3.711, 14.654], [7.705, 2.531, 18.949], [6.188, 10.72, 22.806], [9.687, 10.723, 22.795], [6.264, 11.538, 18.81], [9.887, 6.543, 18.91], [9.539, 8.086, 20.094], [4.439, 8.053, 23.906], [2.682, 9.351, 24.276], [9.681, 4.103, 24.287], [7.934, 9.308, 22.316], [0.916, 9.215, 20.15], [7.228, 7.979, 18.094], [9.689, 6.914, 24.329], [4.438, 6.582, 22.516], [8.706, 10.9, 15.698], [9.689, 9.354, 24.266], [2.865, 6.093, 18.397], [4.435, 4.055, 22.326], [2.687, 10.72, 22.801], [7.328, 8.046, 15.912], [0.653, 2.475, 18.544], [7.999, 5.533, 18.82], [0.733, 10.522, 18.656], [7.788, 9.152, 20.252], [9.69, 1.659, 24.327], [6.189, 6.907, 24.329], [9.679, 10.506, 20.708], [6.375, 10.657, 20.58], [8.114, 4.037, 20.244], [2.684, 1.657, 24.33], [6.439, 7.72, 20.537], [7.938, 6.586, 22.514], [0.941, 9.308, 22.312], [6.185, 4.1, 24.28], [9.686, 5.471, 22.81], [6.205, 4.83, 20.645], [8.079, 10.451, 18.629], [1.557, 3.737, 16.81], [3.752, 4.492, 14.467], [0.563, 7.383, 15.084], [7.212, 4.648, 16.046], [0.794, 1.976, 15.649], [4.549, 7.452, 18.096], [4.199, 8.479, 15.248], [8.587, 2.393, 14.481], [3.255, 1.546, 12.224], [8.674, 1.39, 15.078], [0.337, 6.262, 15.2], [5.982, 2.718, 16.552], [2.432, 2.546, 20.677], [2.546, 5.651, 16.605], [1.987, 10.652, 15.213], [7.946, 7.802, 16.984], [9.13, 7.38, 17.086], [6.605, 3.681, 16.294], [0.05, 5.128, 15.332], [4.634, 5.207, 14.28], [0.63, 5.105, 18.388], [2.91, 9.239, 13.826], [1.758, 11.678, 15.877]]}, "run_times": ["melt and quench of 2 cells with the learned potential PET-MAD, 64 runs (167 atoms): 2,391 to 5,762 s each on 4 vCPUs (AMD EPYC, Intel Xeon).", "r²SCAN relaxation, 122 runs (167 atoms): 195 to 1,183 s each on 16 vCPUs (AMD EPYC, Intel Xeon).", "HSE06 single point, 4 runs (167 atoms): 502 to 599 s each on 16 vCPUs (AMD EPYC).", "r²SCAN relaxation (167 atoms): 534 s on 16 vCPUs (AMD EPYC)."]}